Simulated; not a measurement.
{"formula": "Mo2O2(PO4)(P2O7)", "space_group": "Cc", "property": "refractive index and optical absorption", "method": {"name": "r²SCAN+U by independent particles, moved to HSE06's gap, without excitons, local fields, phonons or spin–orbit coupling", "program": "dft", "known_error": "We have no test on magnets, and in our tests on 54 other crystals with direct gaps over 1.2 eV, it missed the refractive index measured below the gap by 3% on average."}, "notes": ["In a magnet one shift for all transitions is crude, and those within an ion's own shell, which colour many such crystals, are missing.", "The onsets share the error of HSE06's gap. In our one test on a magnet of a 4d or 5d metal HSE06's gap was about 2 eV wider than the measured one, and in 44 magnetic insulators of 3d metals it missed by 0.7 eV on average.", "Coordinates of k are in the reciprocal axes of the conventional cell.", "The remaining notes are on the crystal's structure and ground state.", "The gap in r²SCAN+U may be too narrow, but a U on Mo or W can also open a gap in a crystal that is really a metal.", "r²SCAN+U can choose the wrong magnetic order, or give one to a crystal that really has none.", "A U can give moments to a compound with one d electron that really has none, as it does the metal SrVO₃, and VO₂, whose ions really pair."], "caution": "Some of these results are doubtful; see the notes after them.", "values": {"refractive_index_at_long_wavelengths": 1.84, "electronic_permittivity": 3.38, "refractive_index_at_589_nm": 1.86, "refractive_index_at_589_nm_by_polarisation": {"nearly perpendicular to the bc plane": 1.83, "at 6° from c": 1.83, "along b": 1.91}, "birefringence_at_long_wavelengths": 0.122, "birefringence_at_589_nm": 0.084, "abbe_number": null, "onset_of_direct_absorption_at_1_per_μm_eV": 1.57, "onset_above_band_gap_eV": 0.03, "onset_of_direct_absorption_at_10_per_μm_eV": 1.62, "direct_absorption_at_589_nm_per_μm": 0, "efficiency_of_an_ideal_solar_cell_0.5_μm_thick_by_direct_absorption_percent": 10.8}, "structure": {"cell": {"a": 10.659, "b": 14.664, "c": 8.836, "beta": 126.01}, "sites": [["Mo", "4a", 0, 0.0895, 0], ["Mo", "4a", 0.0079, 0.4092, 0.6561], ["P", "4a", 0.1992, 0.2123, 0.8934], ["P", "4a", 0.253, 0.4921, 0.5808], ["P", "4a", 0.3075, 0.2107, 0.2693], ["O", "4a", 0.0819, 0.1405, 0.8579], ["O", "4a", 0.0908, 0.0099, 0.557], ["O", "4a", 0.1199, 0.4317, 0.5518], ["O", "4a", 0.1433, 0.2811, 0.7434], ["O", "4a", 0.1673, 0.1603, 0.232], ["O", "4a", 0.1811, 0.4506, 0.9004], ["O", "4a", 0.2517, 0.2648, 0.0806], ["O", "4a", 0.3061, 0.4461, 0.245], ["O", "4a", 0.3501, 0.1636, 0.9463], ["O", "4a", 0.3786, 0.2778, 0.4242], ["O", "4a", 0.3805, 0.4319, 0.6099], ["O", "4a", 0.4097, 0.0065, 0.5937], ["O", "4a", 0.4262, 0.1411, 0.2891]], "relaxed_in": "r²SCAN+U (U = 2.7 eV on Mo)", "starting_structure": "a calculated one from the Alexandria database"}, "ground_state": {"method": "r²SCAN+U", "program": "dft", "energy_above_hull_meV_per_atom": 10, "magnetic_order": "ferromagnetic", "kind_of_order_is_decided_in_this_method": false}, "notes_on_the_results": {"notes": ["Every transition is moved up by 0.17 eV, which makes the least direct gap 1.57 eV, as in HSE06. The band gap in HSE06 is 1.54 eV, and without phonons nothing is absorbed between the two.", "The transition across r²SCAN+U's least direct gap, at a point near k = (0.45, 0.07, −0.04), is weak: its Kane energy 2|p|²/m is 0.02 eV, as a mean over polarisations. No transition at that point up to 3.0 eV higher has a mean Kane energy of 1 eV. But absorption is strong just above that gap, so the transition across the least direct gap doesn't describe the edge.", "Some polarisation reaches 1 per μm at 1.57 eV, but from 1.76 to 2.61 eV none does, and only at 2.73 eV do they all. The first polarisation lies along b and the last at 9° from c, 90° apart. In between, the strongest absorption falls back to 0.00 per μm, at 1.91 eV.", "Up to 9 eV, the mean ε₂, smoothed by 0.1 eV, has peaks of 1.3 at 3.6 eV, 2.7 at 5.6 eV and 2.0 at 7.8 eV.", "The mean index rises by 0.1775 from 656 to 486 nm, for an Abbe number of 4.8, which doesn't count, since the crystal absorbs at or near those wavelengths.", "Sunlight (AM1.5G) offers 27.5 mA/cm² above the band gap of 1.54 eV, of which a film 500 nm thick on a mirror, with no reflection at its front, absorbs 9.6. With only the radiative loss of a perfect absorber with that gap, a film's efficiency would be 10.8%.", "A weaker band lies below the main absorption, and the onset at 1 per μm may be either's.", "HSE06 can hold up moments and open a false gap in a compound of a 4d or 5d metal that is really a metal, as many ruthenates and molybdates are.", "The remaining notes are on the crystal's structure and ground state.", "The crystal lies 10 meV per atom above another structure of this formula, one from the Materials Project in space group P2_1/c.", "The magnetic order is undecided, since the lowest states are too close to rank with confidence."]}, "run_times": {"this_property": ["HSE06 single point with band energies (36 atoms, 16 k-points, bands at 4 k-points, spin-polarised): 2.0 min on 16 vCPUs (AMD EPYC).", "HSE06 single point with band energies (36 atoms, 16 k-points, bands at 4 k-points, spin-polarised): 85 s on 32 vCPUs (AMD EPYC).", "PBEsol+U single point, 2 runs (36 atoms, 4 k-points, spin-polarised): 15 to 18 s each on 4 vCPUs (AMD EPYC).", "PBEsol+U search for the lowest filling of the orbitals (36 atoms, 4 k-points, spin-polarised, light settings): 85 s on 4 vCPUs (AMD EPYC).", "r²SCAN+U single point with independent-particle optics (36 atoms, 80 k-points, 257 bands, k·p interpolation between the k-points, spin-polarised): 3.0 min on 16 vCPUs (AMD EPYC).", "r²SCAN+U single point with independent-particle optics (36 atoms, 80 k-points, 1 k-point for the optics, 67 empty bands, spin-polarised): 2.2 min on 16 vCPUs (AMD EPYC).", "Together these used 2.8 vCPU-hours."]}}